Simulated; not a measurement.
{"step": "TiHNF* → TiHF* + N*", "face": "TiN(100)", "about": "Part of a network of reactions for the thermal atomic layer deposition of TiN on itself. The slab was cut from the crystal at rev-vdW-DF2's lattice (a = 4.230 Å), and is 6.4 Å thick, with its lowest 50% of atoms held and N and Ti outermost. In rev-vdW-DF2 it had the lowest surface energy of 6 endings with the film's own formula, of 6 low-index faces that aren't polar, each in its smallest cell. In rev-vdW-DF2's tests of this slab with Cl, CO and an adatom, a finer k-mesh than the energies' moved an energy of adsorption by up to 0.03 eV (1.4%), a wider cell (where the site was the same) by 0.010 eV (0.5%), and more held layers by 0.12 eV (6.2%), where the percentages are of those energies' mean size. Its low work function can bring the program's warning of density in the vacuum, but 7.5 Å more vacuum moved the energies of NH₃, NH₂ and Br by under 0.001 eV (0.1% of their binding). Vibrations are taken on a rigid slab, so by the reduced mass the stretch of a bond to one of its N, other than H's, can be a quarter or more too low.", "method": "Plane-wave PAW DFT in our DFT code. rev-vdW-DF2 made the structures and vibrations, from starts that learned potentials proposed, and r²SCAN+rVV10, optB88-vdW and RPBE are single points on those structures. optB88-vdW is close kin to rev-vdW-DF2, so their agreement shows little, and RPBE has no dispersion, so it binds large fragments too weakly. A star marks what is adsorbed. Each fragment is alone in its cell on a clean face, where a film that grows is crowded and rough. Energies are electronic, with no zero-point energy unless they say so. The slab is Ti48N48, with its lowest 48 atoms held, in a cell of 1.07 nm² by 22.5 Å, with a dipole correction. Its k-mesh is 2×2 shifted for structures and 3×3 for energies, which are extrapolated from a Gaussian smearing of 0.2 eV. Each energy had a search for lower electronic states. rev-vdW-DF2's also tested for a magnet, and the other methods have spin only where it found one. Wavenumbers are with the slab held still, so by the reduced mass the stretch of a bond to one of its atoms is too low, by up to about half where that atom is much the lighter. Reactants and products are each at their lowest found, and apart, from runs that aren't among those timed here. Atoms count as bonded within 1.22 times the sum of their covalent radii plus 0.1 Å, and hollows of different stacking aren't told apart.", "search": "The learned potential PET-MAD began 18 scans and 40 guesses with the bonds half made, and refined the lowest, which it also tried at 24 other places. Another learned potential climbed from 32 copies of the lowest tops. DFT tried 2 of the lowest paths, and a lower one may exist. Moves between sites and conformers are taken to be faster than the step. One calculator jumped between all these structures, which is the likely cause of any warning on its trajectory's energy.", "known_errors": ["Against 15 barriers of small molecules on Ru, Rh, Ir and NiAl, derived from measurements (three are those of functionals that match molecular beams, one of them RPBE), the mean absolute error was 0.41 eV (46% of the mean size) in rev-vdW-DF2, 0.50 (55%) in r²SCAN+rVV10, 0.35 (39%) in optB88-vdW and 0.16 (18%) in RPBE. On average rev-vdW-DF2 put the 7 from the gas 0.56 eV (77%) too low, the 5 splittings on the surface 0.29 eV (31%) too low and the 3 recombinations 0.28 eV (22%) too high. In rev-vdW-DF2, 29 differences between them of over 0.2 eV (0.87 on average) were 58% off, and 86% had the right sign. So rev-vdW-DF2 missed our pass mark (0.2 eV and 25%, with differences under 50% off and 85% right in sign). RPBE met it. Trends between faces are barely tested. No measured case had a halogen, a precursor or a large ligand, or was on Mo or a silicide.", "In all 26 whole reactions that were checked against tabulated enthalpies (of metal halides, carbonyls and RuO₄), all four methods put the way from the gaseous precursor to the film too far uphill, by a mean 1.6 to 1.9 eV a molecule (47% to 57% of the mean size). Their spread doesn't show this error, and how it's shared among the steps is unknown.", "A random 162 steps were searched again on PET-MAD alone, about three times as hard and from another seed. In rev-vdW-DF2 its top was over 0.1 eV lower (about 14% of a typical barrier) in 24, and that much higher in 11. Only 10 of the lower ones were converged saddles that lead to the products, and those were at most 0.5 eV lower.", "As a test of the program alone, VASP made r²SCAN+rVV10 single points on the same structures for 1099 steps of smaller fragments without spin. Its barriers differed from our DFT code's by a mean 0.004 eV (0.6% of their mean size), and by at most 0.03."], "outcome": "The top is a saddle that was converged on DFT's forces, with a negative curvature along its mode. DFT relaxations from its two sides gave the structures before and after it. Those could stop at 0.05 eV/Å, so either may be a shelf and no true minimum.", "top_above_the_reactants_eV": {"rev-vdW-DF2": 2.94, "r²SCAN+rVV10": 3.07, "optB88-vdW": 3.03, "RPBE": 3.07, "range": "0.13 eV, 4% of their mean size (0.13 eV without RPBE)"}, "reaction_energy_eV": {"rev-vdW-DF2": 2.79, "r²SCAN+rVV10": 2.98, "optB88-vdW": 2.87, "RPBE": 2.93, "range": "0.19 eV, 7% of their mean size (0.19 eV without RPBE)", "signs": "agree"}, "rates": {"about": "By transition-state theory, at kT/h over the highest in free energy of the top and the two sides, with no tunnelling, diffusion or count of equivalent paths. Where two fragments meet, a constant is per site, and is to be multiplied by both coverages. The adsorbate's atoms vibrate harmonically on a rigid slab, with imaginary modes and those under 50 cm⁻¹ raised to that, which understates the entropy of what is loosely bound.", "°C": [200, 300, 400], "forward": {"rev-vdW-DF2_zero_point_change_to_the_top_eV": -0.04, "rev-vdW-DF2_prefactor_over_the_top_at_300_°C_per_s": "6.0e+12", "log10_rate_constant_per_s": {"rev-vdW-DF2": [-18.2, -12.7, -8.9], "r²SCAN+rVV10": [-19.6, -13.9, -9.9], "optB88-vdW": [-19.2, -13.6, -9.6], "RPBE": [-19.6, -13.9, -9.9], "range": [1.4, 1.2, 1.0], "range_without_RPBE": [1.4, 1.2, 1.0]}}, "backward": {"rev-vdW-DF2_zero_point_change_to_the_top_eV": -0.02, "rev-vdW-DF2_prefactor_over_the_top_at_300_°C_per_s": "3.1e+12", "log10_rate_constant_per_s": {"rev-vdW-DF2": [11.2, 11.4, 11.6], "r²SCAN+rVV10": [11.7, 11.8, 12.0], "optB88-vdW": [11.0, 11.3, 11.5], "RPBE": [11.2, 11.4, 11.6], "range": [0.7, 0.5, 0.5], "range_without_RPBE": [0.7, 0.5, 0.5]}}}, "in_rev-vdW-DF2": {"apart": {"TiHNF*": "Ti to 1 N and 4 Ti; F to 1 Ti; H to 1 Ti; N to 1 Ti", "TiHF*": "Ti to 1 N and 4 Ti; F to 1 Ti; H to 1 Ti", "N*": "N to 1 N and 2 Ti"}, "along_the_path": {"before": {"eV_against_the_top_on_the_structures_mesh": -1.29, "parting_Ti1–N4_Å": 1.92, "bonded": "Ti to 1 N and 4 Ti; F to 1 Ti; H to 1 Ti; N to 1 N and 2 Ti"}, "top": {"eV_against_the_top_on_the_structures_mesh": 0.0, "parting_Ti1–N4_Å": 2.97, "bonded": "Ti to 1 N and 4 Ti; F to 1 Ti; H to 1 Ti; N to 1 N and 2 Ti"}, "after": {"eV_against_the_top_on_the_structures_mesh": -0.04, "parting_Ti1–N4_Å": 3.35, "bonded": "Ti to 1 N and 4 Ti; F to 1 Ti; H to 1 Ti; N to 1 N and 2 Ti"}}, "at_the_top": {"bonds_to_the_slab_Å": {"Ti1–N(s)": [1.87], "Ti1–Ti(s)": [2.86, 2.9, 2.95, 3.06], "F2–Ti(s)": [2.18], "H3–Ti(s)": [2.01], "N4–N(s)": [1.4], "N4–Ti(s)": [2.03, 2.06]}, "own_bonds_Å": {"Ti1–F2": 1.93, "Ti1–H3": 1.87}, "bader_charge_e": -0.78, "bader_charges_e": {"Ti1": 1.38, "F2": -0.75, "H3": -0.61, "N4": -0.79}, "work_function_eV": {"clean": 3.17, "with_it": 3.48}, "d_band_centre_of_the_bonded_atoms_when_clean_eV": 0.79, "moment_of_the_cell_μB": 1.07, "largest_move_of_a_slab_atom_Å": 0.2, "wavenumbers_cm-1": "54i 126 150 218 316 337 399 504 519 672 899 1309", "structure_Å": "Ti1 0.00 0.00 1.85; F2 0.62 -1.81 2.10; H3 -0.21 1.86 1.94; N4 -2.16 -1.91 1.13; Ti(s) 0.70 -2.06 -0.07; Ti(s) -0.28 2.26 -0.03; Ti(s) 2.28 0.57 -0.11; Ti(s) -2.09 -0.28 -0.08; N(s) 0.10 0.09 -0.01; Ti(s) -3.62 -2.76 -0.05; N(s) -1.44 -2.42 0.04"}}, "run_times": ["a search for a fragment's poses with the learned potential PET-MAD (100 atoms): 627 s on 16 vCPUs (Intel Xeon).", "a search for a step's saddles with the learned potential PET-MAD (100 atoms): 633 s on 16 vCPUs (AMD EPYC).", "rev-vdW-DF2 search for a saddle and its ends in our DFT code, with the learned potential PET-MAD choosing the steps (100 atoms): 4,446 s on 16 vCPUs (Intel Xeon).", "rev-vdW-DF2 relaxation of a slab in our DFT code (96 atoms): 72 s on 16 vCPUs (Intel Xeon).", "rev-vdW-DF2 single point on a slab in our DFT code, with a search for lower electronic states, 3 runs (96 to 100 atoms): 50 to 550 s each on 16 vCPUs (AMD EPYC, Intel Xeon).", "r²SCAN+rVV10 single point on a slab in our DFT code, with a search for lower electronic states, 2 runs (96 to 100 atoms): 131 to 601 s each on 16 vCPUs (AMD EPYC).", "optB88-vdW single point on a slab in our DFT code, with a search for lower electronic states, 2 runs (96 to 100 atoms): 105 to 950 s each on 16 vCPUs (Intel Xeon).", "RPBE single point on a slab in our DFT code, with a search for lower electronic states, 2 runs (96 to 100 atoms): 47 to 560 s each on 16 vCPUs (Intel Xeon).", "searches for saddles and their ends with a learned potential, and not DFT (100 atoms): 25 s on one shared H100.", "rev-vdW-DF2 force constants of an adsorbate by finite differences in our DFT code (100 atoms): 714 s on 16 vCPUs (AMD EPYC)."]}